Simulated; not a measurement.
{"formula": "ScNb2", "space_group": "I4/mmm", "property": "Bader charges", "method": {"name": "r²SCAN, with Bader's analysis of the density", "program": "our DFT code", "known_error": "In our tests on over 100 crystals, our DFT code's and VASP's mean charges of an element differed by 0.01 e in the median, and by about 0.3 e at most, in perchlorates, where our DFT code's match a calculation with all the electrons."}, "notes": ["A Bader charge is not an oxidation state: in a salt it's usually smaller, and in an alloy it also counts how the atoms share the space.", "Our own script averages the atoms' charges, and gives any maximum of the density on a bond between two like atoms of a non-metal or metalloid to those atoms.", "Electrons between the atoms, as in an electride, count as an atom's unless the density has a maximum there."], "structure": {"cell": {"a": 3.451, "c": 10.13}, "sites": [["Sc", "2a", 0, 0, 0], ["Nb", "4e", 0, 0, 0.3105]], "relaxed_in": "r²SCAN", "starting_structure": "a calculated one from the Alexandria database"}, "values": {"mean_charges_e": {"Sc": 1.31, "Nb": -0.65}, "mean_basin_volumes_Å3": {"Sc": 12.8, "Nb": 23.8}}, "ground_state": {"method": "r²SCAN", "program": "our DFT code", "energy_above_hull_meV_per_atom": 113, "magnetic_order": "none"}, "run_times": {"this_property": ["Our DFT code, r²SCAN single point with Bader charges (3 atoms, 4,000 k-points): 16 s on 4 vCPUs (AMD EPYC)."]}}